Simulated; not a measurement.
{"formula": "Ga7BN8", "space_group": "Cm", "property": "point defect", "of": {"defect": "Cr on Ga's site", "site": ["Ga", "4b", 0.3446, 0.2446, 0.1737]}, "method": {"name": "r²SCAN supercell at one k-point, searched from several starting structures in PBEsol, corrected for its size, and set against HSE06's band edges, with the energies of the states that are stable or nearly so from a larger supercell of 128 atoms", "program": "VASP 6.6.1, with our DFT code for the band edges and the permittivity, and pydefect 0.10.1 for the correction", "known_error": "Twenty-nine levels of Ti to Cu, nearly all in tetrahedral semiconductors, were 0.2 eV from measured ones on average, but both in gaps of over 3.5 eV were 0.8 too high; formation energies were 0.5 eV off for Schottky and Frenkel pairs, nearly all in halides, and a like calculation of neutral oxygen vacancies was 0.8 eV off; those tests had no larger supercell."}, "notes": ["Where Cr has a partly filled d or f shell, its levels are less sure, since r²SCAN misplaces such a shell.", "The remaining notes are on the crystal's structure and ground state.", "The gap in r²SCAN is typically 20 to 30% too narrow, by our tests."], "caution": "Some of these results are doubtful; see the notes after them.", "values": {"host_band_gap_eV": 3.4, "stable_charges": [3, 2, 1, 0, -1], "transition_levels": [{"charges": "+3/+2", "above_valence_band_eV": 0.37, "below_conduction_band_eV": 3.02}, {"charges": "+2/+1", "above_valence_band_eV": 0.8, "below_conduction_band_eV": 2.59}, {"charges": "+1/0", "above_valence_band_eV": 1.89, "below_conduction_band_eV": 1.51}, {"charges": "0/-1", "above_valence_band_eV": 3.03, "below_conduction_band_eV": 0.36}], "formation_energy_with_fermi_level_at_valence_band_top_eV": {"+3": -1.75, "+2": -1.38, "+1": -0.58, "0": 1.31, "-1": 4.34, "-2": 8.21, "-3": 12.01}, "formation_energy_with_fermi_level_in_mid_gap_eV": 1.12, "growth_for_these_energies": {"favours_the_defect": "most", "chemical_potentials_from_elements_at_0_K_eV": {"Cr": -0.69, "Ga": -0.28}, "in_equilibrium_with": ["the phases into which the crystal would decompose, in its place", "solid BN from the Materials Project", "solid CrN from the Materials Project"]}, "unpaired_electrons": {"+3": 0, "+2": 1, "+1": 2, "0": 3, "-1": 4}, "capture_of_a_carrier": {"charge_before": 0, "captures": "hole", "zero_phonon_line_eV": 1.89, "relaxation_energy_eV": 0.71, "mean_phonon_energy_meV": 68, "huang_rhys_factor": 10.4, "classical_barrier_to_nonradiative_capture_eV": 0.49, "emission_peak_if_radiative_eV": 1.18, "emission_width_at_300_K_eV": 0.56}}, "structure": {"cell": {"a": 10.127, "b": 6.215, "c": 7.377, "beta": 133.1}, "sites": [["Ga", "2a", 0, 0, 0], ["Ga", "2a", 0.0972, 0, 0.6761], ["Ga", "2a", 0.5184, 0, 0.0025], ["Ga", "4b", 0.2661, 0.2506, 0.5136], ["Ga", "4b", 0.3446, 0.2446, 0.1737], ["B", "2a", 0.5934, 0, 0.6744], ["N", "2a", 0.3287, 0, 0.0038], ["N", "2a", 0.4301, 0, 0.6711], ["N", "2a", 0.792, 0, 0.9683], ["N", "2a", 0.9101, 0, 0.6752], ["N", "4b", 0.0777, 0.2775, 0.5267], ["N", "4b", 0.1548, 0.2452, 0.1754]], "relaxed_in": "r²SCAN", "starting_structure": "an ordered model of a disordered alloy, made by putting other elements into a structure from the Materials Project or the Crystallography Open Database and relaxing it with the learned potential PET-OMat"}, "ground_state": {"method": "r²SCAN", "program": "our DFT code", "energy_above_hull_meV_per_atom": 136, "magnetic_order": "none"}, "notes_on_the_results": {"notes": ["Charges from +3 to −3 were calculated, in a supercell of 64 atoms whose images lie 9.6 Å apart. There, at one mean-value k-point, away from Γ, VASP relaxed 142 defect structures with PBEsol, and then, with r²SCAN, the best at each charge that the defect held. A relaxation stops, often at its first step in the second functional, once it is predicted to gain under 4 meV more in the first or 8 meV in the second, and that gain is counted. One that runs out of steps may have up to 50 meV left. The size correction (after Kumagai and Oba) uses a static permittivity of 10.2 to 10.7 by axis. Each of three sites of Ga had its own search through the charges. The numbers here are for the site Ga5, on which the defect costs least in r²SCAN, to within 0.05 eV, at a charge of 0. Of the five sites that Ga has, only three were calculated.", "Aligned by the mean electrostatic potential, HSE06's valence-band top lies 0.57 eV below r²SCAN's, and its conduction-band bottom 0.30 eV above r²SCAN's, whose gap is 2.53 eV with the supercell's settings. Unless it is said below, a deep level stays put while those edges move, so its depth changes by that edge's shift.", "With r²SCAN, VASP also relaxed the states that are stable or nearly so in a larger supercell, of 128 atoms whose images lie 11.9 Å apart, and corrected them likewise. That changed their energies by +0.39 eV at +3, +0.38 eV at +2, +0.12 eV at +1, +0.07 eV at 0, +0.11 eV at −1 and +0.30 eV at −2. The results include those changes, while the structures, the relaxation that follows a capture and any other state's energy are the first cell's. Counting from the valence-band top, the first cell alone gave (+3/+2) at 0.38 eV; (+2/+1) at 1.06 eV; (+1/0) at 1.94 eV; (0/−1) at 2.99 eV. A still larger cell might move (+2/+1) and the formation energy by up to as much again, either way.", "At a charge of +3, it has 4 N at 1.70 to 1.81 Å, where Ga had 4 N at 1.91 to 2.00 Å. At a charge of +2, with one unpaired electron and 81% of the atoms' spin on one Cr, it has 4 N at 1.75 to 1.85 Å, where Ga had 4 N at 1.91 to 2.00 Å. At a charge of +1, with two unpaired electrons and 88% of the atoms' spin on one Cr, it has 4 N at 1.84 to 1.93 Å, where Ga had 4 N at 1.91 to 2.00 Å. At a charge of 0, with three unpaired electrons and 93% of the atoms' spin on one Cr, it has 4 N at 1.92 to 2.02 Å, where Ga had 4 N at 1.91 to 2.00 Å. At a charge of −1, with four unpaired electrons and 88% of the atoms' spin on one Cr, it has 4 N at 2.00 to 2.06 Å, where Ga had 4 N at 1.91 to 2.00 Å, and lies 0.3 Å off the site.", "These energies put the crystal 136 meV per atom above its competing phases of other formulas, so it is taken as level with them, which narrows the chemical potentials' range or fixes them.", "At a charge of 0 the defect can capture a hole from the valence-band top, which frees 1.89 eV. The atoms then move, by 1.5 amu^½ Å in mass-weighted distance, and give 0.71 eV to phonons, so the emission peaks at 1.18 eV. Of that relaxation, 0.19 eV is the correction for the cell's size, mostly for the ions' polarisation beyond it. The motion and its forces are only those within the cell. By the forces that set off that motion, the phonons' mean energy is 68 meV, and so the Huang–Rhys factor is 10. That makes the band 0.52 eV wide at half its height in the cold, and 0.56 eV at 300 K. The two states' parabolas cross 0.49 eV up, which is the classical barrier to capture without light. Any error in HSE06's gap passes into these energies. Stiff modes rule the phonons' mean energy, so the Huang–Rhys factor is a lower bound. This isn't the light of a transition within Cr's own d or f shells, which wasn't calculated. In our tests in GaN, this method's emission peaks were 0.15 to 0.9 eV too low.", "The levels on the other sites are only for information, and are from r²SCAN's energies in the first supercell, counted from HSE06's valence-band top. On Ga4 it costs 0.06 eV less in mid-gap, and has (+3/+2) at 0.17 eV; (+2/+1) at 1.19 eV; (+1/0) at 2.13 eV; (0/−1) at 3.02 eV. On Ga3 it costs 0.20 eV less in mid-gap, and has (+2/+1) at 0.37 eV; (+1/0) at 2.45 eV.", "N₂ is taken as no richer than at 1000 K and 1 bar, and all else is at 0 K. With the Fermi level less than 0.69 eV above the valence-band top its energy is below zero, so it would form until it had pushed the Fermi level back. No growth is in equilibrium with so unstable a crystal. Its own atoms' chemical potentials are on average 0.14 eV higher than those that are used, and one element's may be several times that, which would shift the formation energies, but not the levels.", "The size correction reaches 1.8 eV in the first supercell, so the energy at a charge of +3 is less sure. The level (+3/+2) lies inside r²SCAN's own valence band, and would leave the gap if it moved with that edge to HSE06's. Only the nearest neighbours are listed, so longer bonds may be left out. An element's sites are numbered in the order in which the structure lists them. HSE06 often makes so wide a gap too narrow, by a few tenths of an eV or, in the widest, by over 2 eV, so levels may lie further from one edge or both than is given, and one just inside the true gap may be missed. The edges' error also passes into the formation energies of charged states, and of those with a shallow or localised carrier."]}, "run_times": {"this_property": ["Our DFT code, r²SCAN single point (16 atoms, 63 k-points): 9 s on 4 vCPUs (AMD EPYC 9R45).", "Our DFT code, HSE06 single point with band energies (16 atoms, 63 k-points, bands at 2 k-points): 90 s on 16 vCPUs (AMD EPYC).", "Our DFT code, r²SCAN single point with band energies (16 atoms, 108 k-points, bands at 4 k-points): 35 s on 4 vCPUs (Intel Xeon).", "Our DFT code, r²SCAN DFPT Γ-point phonons, permittivity and Born charges with their ground state (16 atoms, 100 k-points, further k-points of its own for the field's response): 64 s on 16 vCPUs (AMD EPYC).", "pydefect, finite-size charge corrections, 156 runs: 2 to 4 s each on 4 vCPUs, summing to 5.4 min.", "Its runs, timed or not, include those on the perfect crystal, and any on an element, but not those behind its hull of competing phases."]}}